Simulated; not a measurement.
{"formula": "KHfS2F", "space_group": "P2_1/m", "property": "point defect", "of": {"defect": "F on S's site", "site": ["S", "2e", 0.657, 0.25, 0.3662]}, "method": {"name": "HSE06 supercell at one k-point, with the atoms held where r²SCAN left them after a search in PBEsol, and corrected for its size", "program": "VASP 6.6.1, with our DFT code for the band gap and the permittivities, and pydefect 0.10.1 for the correction"}, "notes": ["Only the nearest neighbours are listed, so longer bonds may be left out.", "The remaining notes are on the crystal's structure and ground state.", "The gap in r²SCAN is typically 20 to 30% too narrow, by our tests."], "caution": "Some of these results are doubtful; see the notes after them.", "structure": {"cell": {"a": 7.565, "b": 3.702, "c": 8.61, "beta": 107.87}, "sites": [["K", "2e", 0.203, 0.25, 0.3039], ["Hf", "2e", 0.3259, 0.25, 0.8231], ["S", "2e", 0.657, 0.25, 0.3662], ["S", "2e", 0.6822, 0.25, 0.9657], ["F", "2e", 0.0506, 0.25, 0.7591]], "relaxed_in": "r²SCAN", "starting_structure": "a guess, made by putting other elements into another crystal's structure, and relaxing or resizing it with learned potentials"}, "values": {"host_band_gap_eV": 2.75, "stable_charges": [1, 0], "transition_levels": [{"charges": "+1/0", "above_valence_band_eV": 2.67, "below_conduction_band_eV": 0.08, "kind": "shallow donor"}]}, "ground_state": {"method": "r²SCAN", "program": "our DFT code", "energy_above_hull_meV_per_atom": 0, "magnetic_order": "none"}, "notes_on_the_results": {"notes": ["Charges from +1 to −1 were calculated, in a supercell of 50 atoms whose images lie 10.3 Å apart. There, at one mean-value k-point, away from Γ, VASP relaxed ten defect structures with PBEsol, and then, with r²SCAN, the best at each charge that the defect held. A relaxation stops, often at its first step in the second functional, once it is predicted to gain under 4 meV more in the first or 8 meV in the second, and that gain is counted. One that runs out of steps may have up to 50 meV left. The size correction (after Kumagai and Oba) uses a static permittivity of 6 to 27 by axis. Of two sites it is on the one that is lowest at a charge of +1, by 0.26 eV in PBEsol. Its other charges were started only there, and on another site its levels may differ.", "VASP then ran HSE06 on two of the defect's structures and on the perfect cell, with the atoms held. Those are the states that were stable in r²SCAN or might become so, and the hybrid hasn't tested any other charge. The valence-band top is the perfect cell's highest level, moved by r²SCAN's step from its k-point to the true top, and the gap of 2.7 eV is HSE06's by our DFT code. These values leave out spin–orbit coupling, which hardly changes the ground state's gap.", "As the Fermi level rises through the gap, the defect's charge goes from +1 to 0. (+1/0) is shallow: no deeper state of its electron was found, and a hydrogen-like model with a calculated band mass of 0.74 free-electron masses binds it by roughly 0.082 eV. No negative state was found to be stable in the gap.", "Counting from the valence-band top, the study from r²SCAN's energies, in the same gap, has (+1/0) shallow, about 0.082 eV from the conduction-band bottom by a hydrogen-like model.", "At a charge of +1, it has 2 Hf at 2.17 Å and 1 K at 3.49 Å, where S had 2 Hf at 2.50 Å and 3 K at 3.28 to 3.31 Å (of which 2 K are now 3.91 to 3.94 Å away), and lies 0.6 Å off the site.", "In HSE06 some of the charge is in a band at a charge of 0, so that state is left out.", "At a charge of −1 the extra electrons spread widely from each of the search's usual starting structures that settled in PBEsol, whose conduction band lies too low. So three distorted starting structures were relaxed again at a k-point where that band lies 0.23 eV higher. None gave a settled structure with those electrons localised in the gap. A DX centre isn't ruled out.", "These further numbers aren't settled. A state at a charge of 0 isn't counted, since some of the charge is in a band. If it is counted, then by HSE06's own states, at +1 and 0, (+1/0) lies 0.08 eV below the conduction-band bottom. The energy of so spread an electron depends on the cell. At its one k-point, the perfect crystal's lowest empty level lies 0.20 eV above the conduction-band bottom, and the electron gains up to 0.11 eV by exchange with itself.", "A shallow level's depth isn't the hybrid's own, since the model takes its mass and permittivity from the study in r²SCAN. HSE06 often makes so wide a gap too narrow, by a few tenths of an eV or, in the widest, by over 2 eV, so levels may lie further from one edge or both than is given, and one just inside the true gap may be missed."], "on_the_method": {"known_error": "This sort of defect wasn't checked systematically, but donors' levels deeper than 0.1 eV were 0.3 eV from measured ones on average, and anion vacancies' 0.5 eV."}}, "run_times": {"this_property": ["Our DFT code, r²SCAN single point (10 atoms, 36 k-points): 15 s on 4 vCPUs (Intel Xeon).", "Our DFT code, HSE06 single point with band energies (10 atoms, 48 k-points, bands at 2 k-points): 1.9 min on 16 vCPUs (Intel Xeon).", "Our DFT code, r²SCAN single point with band energies (10 atoms, 80 k-points, bands at 4 k-points): 20 s on 4 vCPUs (Intel Xeon).", "Our DFT code, r²SCAN DFPT Γ-point phonons, permittivity and Born charges with their ground state (10 atoms, 72 k-points, further k-points of its own for the field's response): 42 s on 16 vCPUs (AMD EPYC).", "pydefect, finite-size charge corrections, 10 runs: 2 to 3 s each on 4 vCPUs, summing to 21 s.", "Its runs, timed or not, include those on the perfect crystal, and the semilocal search for the defect's structures."]}}